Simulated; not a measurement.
{"formula": "Sr3Te2S", "space_group": "P-3m1", "property": "relaxed structure and formation energy", "method": {"name": "r²SCAN+rVV10", "program": "dft", "known_error": "On compounds with a large volume per atom in our tests, it missed measured formation enthalpies by 0.06 eV per atom and volumes by 1.7% on average. Its competing phases and elements may have used any of our builds. Put on one zero, their energies agreed within 0.13 meV per atom in nine of ten, but about one magnetic run in fifty ended in another state."}, "notes": ["A learned potential took the relaxation's first steps, and DFT finished it. No distortion of lower symmetry was looked for, except any that an order of spins or orbitals brings, so the crystal may be unstable against one.", "The values with spin–orbit coupling rest on a further run, with no atom moved. All the others leave it out.", "The hull is built from a list of measured and predicted phases of these elements, in the same method. Most of those were relaxed by a learned potential and then loosely by DFT, which in a few left the potential's cell as it was.", "A label such as Sr1 counts that element's sites, in the structure's order.", "The formation energy is relative to fcc Sr (ferromagnetic in r²SCAN+rVV10, unlike the real metal; the moments lower that metal by about 8 meV per Sr atom), trigonal Te and orthorhombic S₈.", "Our list of phases has no other structure of this formula, so none was compared.", "The gap in r²SCAN+rVV10 is typically 20 to 30% too narrow, by our tests.", "With spin–orbit coupling a gap in r²SCAN+rVV10 is usually too narrow, so it needn't be nearer the real one than the gap without."], "structure": {"cell": {"a": 4.55, "c": 11.216}, "sites": [["Sr", "1a", 0, 0, 0], ["Sr", "2d", "1/3", "2/3", 0.3537], ["Te", "2d", "1/3", "2/3", 0.8233], ["S", "1b", 0, 0, 0.5]], "relaxed_in": "r²SCAN+rVV10", "before_relaxation": {"source": "a calculated one from the Open Quantum Materials Database", "space_group": "P-3m1", "cell": {"a": 4.576, "c": 11.311}, "sites": [["Sr", "1a", 0, 0, 0], ["Sr", "2d", "1/3", "2/3", 0.3535], ["Te", "2d", "1/3", "2/3", 0.8235], ["S", "1b", 0, 0, 0.5]]}}, "values": {"formation_energy_eV_per_atom": -2.153, "energy_above_hull_meV_per_atom": 37, "cohesive_energy_eV_per_atom": 4.47, "band_gap_eV": 2.0, "gap_is_direct": false, "least_direct_gap_eV": 2.68, "density_g_per_cm3": 4.54, "volume_Å3_per_atom": 33.51, "magnetic_order": "none", "formation_energy_with_spin_orbit_eV_per_atom": -2.147, "band_gap_with_spin_orbit_eV": 1.74, "least_direct_gap_with_spin_orbit_eV": 2.56, "dimensions_of_bonding": 3, "is_polar": false, "nearest_neighbours_Å": {"Sr–S": 3.1, "Sr–Te": 3.29}, "neighbours": {"Sr1": "6 Te at 3.29 Å [SrTe₆ octahedron]", "Sr2": "3 S at 3.10 Å and 3 Te at 3.29 Å [SrS₃Te₃ octahedron, angles 87 to 95°]", "Te": "6 Sr at 3.29 Å", "S": "6 Sr at 3.10 Å"}, "lowest_mixture_of_other_formulas": [{"formula": "SrTe", "space_group": "Fm-3m", "share_of_atoms": 0.667, "formation_energy_eV_per_atom": -2.04, "structure_is_from": "the Materials Project"}, {"formula": "SrS", "space_group": "Fm-3m", "share_of_atoms": 0.333, "formation_energy_eV_per_atom": -2.489, "structure_is_from": "the Materials Project"}], "energy_above_that_mixture_meV_per_atom": 37}, "notes_on_the_results": {"notes": ["Through its 6 Te, Sr1 shares edges with 12 Sr, and corners with 6 Sr (Sr–Te–Sr 180°). Through its 3 Te and 3 S, Sr2 shares edges with 12 Sr, and corners with 6 Sr (Sr–S/Te–Sr 180°).", "No moments survive from a start with parallel spins.", "The band gap is indirect, from Γ to M. The least direct gap lies at M."]}, "run_times": {"relaxation_and_ground_state": ["The learned potential PET-MAD, first guess at the structure, which DFT may not use (6 atoms): 11 s on 4 vCPUs (Intel Xeon).", "r²SCAN+rVV10 single point, 3 runs (6 atoms): from 7 s (36 k-points) to 14 s (243 k-points) on 4 vCPUs (AMD EPYC), summing to 30 s.", "r²SCAN+rVV10 relaxation (6 atoms, 50 k-points, 5 steps): 10 s on 4 vCPUs (AMD EPYC).", "r²SCAN+rVV10 single point with band energies, 2 runs (6 atoms, 50 k-points): 9 s (bands at 52 k-points) and 9 s (bands at 20 k-points) on 4 vCPUs (AMD EPYC).", "r²SCAN+rVV10+SOC single point with band energies (6 atoms, 36 k-points, bands at 9 k-points): 11 s on 4 vCPUs (AMD EPYC).", "r²SCAN+rVV10+SOC single point with band energies (6 atoms, 36 k-points, with a search for the band edges over many further k-points): 9 s on 16 vCPUs (AMD EPYC).", "Together these used 7.7 vCPU-minutes."]}}